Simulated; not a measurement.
{"formula": "NbSe2", "space_group": "R3m", "property": "one free layer's structure and bands, and the energy to peel it off the crystal", "method": {"name": "r²SCAN+rVV10, with HSE06 for the gap that is marked so", "program": "dft", "known_error": "Layers with moments or a Hubbard U are all but untested against measurement, and in our tests of r²SCAN+rVV10 on others its exfoliation energies lay within the wide scatter of measurements for three crystals and 35% under the one measurement for a fourth, the gaps of 11 monolayers were on average a fifth narrower than tunnelling spectra give on a substrate (which itself narrows them), and the ionisation energies of three dichalcogenides were within 0.15 eV of the usual values on a substrate, so that with the narrow gaps their affinities came out 0.4 to 0.6 eV too large, while wide-gap BN's ionisation energy was 1.5 eV too small. Those tests were all without HSE06."}, "notes": ["The layer's values leave out spin–orbit coupling.", "The free layer keeps the order of spins that it has within the crystal, and no other was tried.", "The shortest contact between the crystal's layers is Se–Se.", "The layer was relaxed with about 14 Å of vacuum between its images, keeping its symmetry, and wasn't tested for distortions or unstable vibrations. Its cell is converged to about 0.3% by its stress, with any steps made between relaxations in fixed cells.", "The space group and the ground state are the bulk crystal's, as are the sizes of the errors in the later notes, though their warnings about the method hold for the layer too.", "The remaining notes are on the crystal's structure and ground state.", "r²SCAN+rVV10 can give a metal moments that are too large, or that the real one lacks, and can choose the wrong order."], "caution": "Some of these results are doubtful; see the notes after them.", "structure": {"free_layer": {"layer_group_in_its_standard_setting": "p-6m2", "cell": {"a": 3.473, "b": 3.473, "gamma": 120.0}, "columns": ["element", "x", "y", "height_Å", "moment_within_its_sphere_μB"], "atoms": [["Nb", 0.0, 0.0, 0.0, 0.61], ["Se", 0.6667, 0.3333, -1.673, 0.0], ["Se", 0.6667, 0.3333, 1.673, 0.0]], "relaxed_in": "r²SCAN+rVV10"}, "bulk_crystal": {"cell": {"a": 3.473, "c": 19.383}, "sites": [["Nb", "3a", 0, 0, 0], ["Se", "3a", 0, 0, 0.2474], ["Se", "3a", 0, 0, 0.4196]], "relaxed_in": "r²SCAN+rVV10", "starting_structure": "a calculated one from the Alexandria database"}}, "values": {"exfoliation_energy_meV_per_Å2": 22.3, "exfoliation_energy_meV_per_atom": 78, "layer_band_gap_eV": 0.09, "layer_gap_is_direct": false, "layer_least_direct_gap_within_one_spin_eV": 1.24, "layer_valence_top_at": "Γ", "layer_conduction_bottom_at": "a point 0.7 of the way from Γ to M", "layer_band_gap_hse06_eV": 0.5, "layer_ionisation_energy_eV": 5.6, "layer_electron_affinity_eV": 5.52, "layer_magnetic_order": "ferromagnetic", "layer_net_moment_μB_per_formula_unit": 1.0, "layer_thickness_between_outermost_nuclei_Å": 3.35, "layer_strain_when_freed_percent": 0.0, "layer_spacing_in_the_crystal_Å": 6.46, "shortest_contact_between_layers_Å": 3.71}, "ground_state": {"method": "r²SCAN+rVV10", "program": "dft", "energy_above_hull_meV_per_atom": 0, "magnetic_order": "ferromagnetic", "kind_of_order_is_decided_in_this_method": false}, "notes_on_the_results": {"notes": ["The edges of the layer's gap belong to opposite spins.", "Where the edges lie is less sure than the gap, since other valleys may come close.", "In HSE06, by the DFT code, at the same positions and without spin–orbit coupling, the layer's gap is 0.50 eV. The crystal's gap in HSE06 is zero.", "r²SCAN can give a metal moments that the real one lacks, so the layer's may be false, and so may the gap that it has with them.", "The remaining notes are on the crystal's structure and ground state.", "The crystal's relaxation began in space group Fmm2 with 3 atoms in the primitive cell, and didn't keep that symmetry, though it ended within 0.03 Å of some that it had lacked.", "The magnetic order is undecided, since the lowest states are too close to rank with confidence."]}, "run_times": {"this_property": ["r²SCAN+rVV10 single point, 4 runs (12 atoms, spin-polarised): from 27 s (80 k-points, cell with vacuum) to 96 s (880 k-points) on 16 vCPUs (AMD EPYC), summing to 4.8 min.", "r²SCAN+rVV10 single point (3 atoms, 256 k-points, spin-polarised, cell with vacuum): 16 s on 4 vCPUs (AMD EPYC).", "r²SCAN+rVV10 relaxation in a fixed cell, 3 runs (12 atoms, 80 k-points, spin-polarised, cell with vacuum, 4 steps): 24 to 56 s each on 16 vCPUs (AMD EPYC), summing to 1.9 min.", "r²SCAN+rVV10 single point with band energies (3 atoms, 256 k-points, bands at 138 k-points, spin-polarised, cell with vacuum): 15 s on 16 vCPUs (AMD EPYC).", "r²SCAN+rVV10 single point with band energies (3 atoms, 256 k-points, bands at 51 k-points, spin-polarised, cell with vacuum): 24 s on 4 vCPUs (AMD EPYC).", "HSE06 single point with band energies, 3 runs (3 atoms, spin-polarised): from 36 s (72 k-points, bands at 5 k-points, cell with vacuum) to 44 s (256 k-points, bands at 7 k-points) on 16 vCPUs (AMD EPYC), summing to 2.0 min.", "PBEsol+U single point, 5 runs (3 atoms, spin-polarised): from 5 s (25 k-points, cell with vacuum) to 6 s (50 k-points) on 4 vCPUs (AMD EPYC), summing to 27 s.", "HSE06 single point (3 atoms, 72 k-points, spin-polarised, cell with vacuum): 24 s on 16 vCPUs (Intel Xeon).", "PBEsol+U search for the lowest filling of the orbitals (3 atoms, 50 k-points, spin-polarised, light settings): 6 s on 4 vCPUs (AMD EPYC).", "Together these used 2.6 vCPU-hours."]}}